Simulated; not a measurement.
{"formula": "Cu2MgSiTe3S", "space_group": "Cm", "property": "point defect", "of": {"defect": "F on Te's site", "site": ["Te", "4b", 0.1253, 0.2365, 0.7413]}, "method": {"name": "HSE06 supercell at one k-point, with the atoms held where r²SCAN+rVV10 left them after a search in PBEsol, and corrected for its size", "program": "VASP 6.6.1, with our DFT code for the band gap and the permittivities, and pydefect 0.10.1 for the correction"}, "notes": ["Charges from +1 to −1 were calculated, in a supercell of 48 atoms whose images lie 10.9 Å apart. There, at one mean-value k-point, away from Γ, VASP relaxed twelve defect structures with PBEsol, and then, with r²SCAN+rVV10, the best at each charge that the defect held. A relaxation stops, often at its first step in the second functional, once it is predicted to gain under 4 meV more in the first or 8 meV in the second, and that gain is counted. One that runs out of steps may have up to 50 meV left. The size correction (after Kumagai and Oba) uses a static permittivity of 9.8 to 10.7 by axis. Of two sites it is on the one that is lowest at a charge of +1, by 0.05 eV in PBEsol. Its other charges were started only there, and on another site its levels may differ.", "Only the nearest neighbours are listed, so longer bonds may be left out.", "The remaining notes are on the crystal's structure and ground state.", "r²SCAN+rVV10 puts Cu's and Ag's filled d levels too high, so such a compound's gap is typically 0.6 to 1.1 eV too narrow, and can close."], "structure": {"cell": {"a": 8.384, "b": 8.391, "c": 6.968, "beta": 125.8}, "sites": [["Cu", "4b", 0, 0.225, 0], ["Mg", "2a", 0.4545, 0, 0.4455], ["Si", "2a", 0.0048, 0, 0.4664], ["Te", "2a", 0.6314, 0, 0.2041], ["Te", "4b", 0.1253, 0.2365, 0.7413], ["S", "2a", 0.0916, 0, 0.2256]], "relaxed_in": "r²SCAN+rVV10", "starting_structure": "a calculated one from the Open Quantum Materials Database"}, "values": {"host_band_gap_eV": 1.72, "stable_charges": [1, -1], "transition_levels": [{"charges": "+1/-1", "above_valence_band_eV": 0.98, "below_conduction_band_eV": 0.74}]}, "ground_state": {"method": "r²SCAN+rVV10", "program": "our DFT code", "energy_above_hull_meV_per_atom": 87, "magnetic_order": "none"}, "notes_on_the_results": {"notes": ["VASP then ran HSE06 on four of the defect's structures and on the perfect cell, with the atoms held. Those are the states that were stable in r²SCAN or might become so, and the hybrid hasn't tested any other charge. The valence-band top is the perfect cell's highest level, moved by r²SCAN's step from its k-point to the true top, and the gap of 1.7 eV is HSE06's by our DFT code. These values leave out spin–orbit coupling, which narrows the ground state's gap by 0.08 eV.", "As the Fermi level rises through the gap, the defect's charge goes from +1 to −1. (+1/−1) lies 0.98 eV above the valence-band top and 0.74 eV below the conduction-band bottom. It takes more than one electron at once (negative U), and there the charge 0 lies 0.49 eV higher.", "Counting from the valence-band top, the study from r²SCAN+rVV10's energies, in the same gap, has (+1/−1) at 0.87 eV.", "At a charge of +1, it has 1 Si at 1.73 Å and 1 Mg at 2.08 Å, where Te had 1 Si at 2.52 Å, 2 Cu at 2.57 Å and 1 Mg at 2.78 Å (of which 2 Cu are now 3.96 to 4.00 Å away), and lies 1.2 Å off the site. At a charge of −1, it has 1 Mg at 1.84 Å and 1 Cu at 2.09 Å, where Te had 1 Si at 2.52 Å, 2 Cu at 2.57 Å and 1 Mg at 2.78 Å (of which 1 Cu is now 3.20 Å away and 1 Si is now 3.23 Å away), and lies 1.1 Å off the site, and one Mg atom has moved 1.0 Å towards the defect's site."], "on_the_method": {"known_error": "Twenty donors' levels were 0.13 eV from measured ones on average, but the eight deeper than 0.1 eV were 0.3 off and the worst 1.2."}}, "run_times": {"this_property": ["Our DFT code, r²SCAN single point, 2 runs (8 atoms): 10 s (60 k-points) and 24 s (200 k-points) on 4 vCPUs (AMD EPYC).", "Our DFT code, r²SCAN single point with band energies, 2 runs (8 atoms, 60 k-points): 10 s (bands at 21 k-points) and 30 s (bands at 106 k-points) on 4 vCPUs (AMD EPYC).", "Our DFT code, HSE06 single point with band energies (8 atoms, 75 k-points, bands at 5 k-points): 2.0 min on 16 vCPUs (AMD EPYC).", "Our DFT code, r²SCAN single point with band energies (8 atoms, 100 k-points, bands at 4 k-points): 13 s on 4 vCPUs (AMD EPYC).", "Our DFT code, r²SCAN DFPT Γ-point phonons, permittivity and Born charges with their ground state (8 atoms, 120 k-points, further k-points of its own for the field's response): 71 s on 16 vCPUs (AMD EPYC).", "pydefect, finite-size charge corrections, 16 runs: 2 to 3 s each on 4 vCPUs (AMD EPYC), summing to 35 s.", "Its runs, timed or not, include those on the perfect crystal, and the semilocal search for the defect's structures."]}}